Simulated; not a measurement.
{"formula": "MgTi2O5", "space_group": "Cmcm", "property": "the gap, split-off energies, and Rashba and valley splittings of an insulator", "method": {"name": "a study of the band edges with spin–orbit coupling, starting from the crystal as relaxed in r²SCAN", "program": "dft", "settings": {"functional": "r2SCAN"}, "run_in": "r²SCAN with spin–orbit coupling", "as_run": ["The DFT code calculated the crystal again in r²SCAN with spin–orbit coupling, self-consistently and with no atom moved."], "in_general": "The DFT code finds the band edges self-consistently with spin–orbit coupling, on the ground state's structure. A Rashba or other linear coefficient is half the slope at which the spins' branches part, from where time reversal joins them. In r²SCAN, split-off energies lie typically 5% under the measurements in Carrier and Wei (arXiv:cond-mat/0403409). One giant Rashba splitting matches Sakano's photoemission (arXiv:1205.3005). The gaps are too narrow. The DFT code gives the levels and spins. Our own scripts take their differences and slopes, and take the crystal field out of a split-off energy by Hopfield's model.", "caveats": ["Real samples have Mg and Ti partly exchanged. This is the fully ordered structure."]}, "notes": ["The DFT code calculated the crystal again in r²SCAN with spin–orbit coupling, self-consistently and with no atom moved.", "The crystal has an inversion, which with time reversal keeps every level twofold, so no band's spins are split."], "structure": {"cell": {"a": 3.728, "b": 9.724, "c": 10.015}, "sites": [["Mg", "4c", 0, 0.196, 0.25], ["Ti", "8f", 0, 0.1328, 0.5672], ["O", "4c", 0, 0.7833, 0.25], ["O", "8f", 0, 0.0465, 0.113], ["O", "8f", 0, 0.3137, 0.0623]], "relaxed_in": "r²SCAN", "starting_structure": "a calculated one from the Materials Project"}, "values": {"band_gap_with_spin–orbit_coupling_in_r²SCAN_in_eV": 3.26, "split-off_energy_of_the_valence_edge_in_r²SCAN_in_eV": null, "spin_splitting_at_the_valence_edge_in_r²SCAN_in_meV": 0, "linear_coefficient_of_the_valence_edge's_spin_splitting_in_r²SCAN_in_eV_Å": 0, "share_of_Rashba's_pattern_in_the_valence_edge's_spins_in_r²SCAN_in_%": 0, "share_of_the_valence_edge's_spins_on_one_axis_in_r²SCAN_in_%": null, "overall_share_of_the_valence_edge's_spins_on_one_axis_in_r²SCAN_in_%": null, "split-off_energy_of_the_conduction_edge_in_r²SCAN_in_eV": null, "spin_splitting_at_the_conduction_edge_in_r²SCAN_in_meV": 0, "linear_coefficient_of_the_conduction_edge's_spin_splitting_in_r²SCAN_in_eV_Å": 0, "share_of_Rashba's_pattern_in_the_conduction_edge's_spins_in_r²SCAN_in_%": 0, "share_of_the_conduction_edge's_spins_on_one_axis_in_r²SCAN_in_%": null, "overall_share_of_the_conduction_edge's_spins_on_one_axis_in_r²SCAN_in_%": null, "valley_splitting_of_the_valence_edge_in_r²SCAN_in_meV": 0}, "notes_on_the_results": {"notes": ["Band gap with the coupling: 3.26 eV, indirect, from Γ to the zone-boundary point k = (0, 1, 0), against 3.26 eV without it. At the valence edge's k-point the direct gap is only 42 meV wider. Here k is in the reciprocal axes of the conventional cell.", "Without the coupling, neither edge is a threefold level that lies clear of the other bands, so no split-off energy is given."]}, "run_times": {"this_calculation": ["r²SCAN+SOC single point with band energies (16 atoms, 48 k-points, with a search for the band edges over many further k-points): 2.4 min on 16 vCPUs (Intel Xeon)."]}}